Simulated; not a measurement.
{"formula": "GdYRh2Ga", "space_group": "Imm2", "property": "Bader charges", "method": {"name": "r²SCAN, with Bader's analysis of the density", "program": "our DFT code", "known_error": "In our tests on over 100 crystals, our DFT code's and VASP's mean charges of an element differed by 0.01 e in the median, and by about 0.3 e at most, in perchlorates, where our DFT code's match a calculation with all the electrons."}, "notes": ["A Bader charge is not an oxidation state: in a salt it's usually smaller, and in an alloy it also counts how the atoms share the space.", "Our own script averages the atoms' charges, and gives any maximum of the density on a bond between two like atoms of a non-metal or metalloid to those atoms.", "Electrons between the atoms, as in an electride, count as an atom's unless the density has a maximum there.", "The remaining notes are on the crystal's structure and ground state.", "r²SCAN can choose the wrong magnetic order in a metal."], "caution": "The crystal's structure or ground state is in some doubt; see the notes after the results.", "structure": {"cell": {"a": 4.148, "b": 5.806, "c": 8.345}, "sites": [["Gd", "2a", 0, 0, 0], ["Y", "2a", 0, 0, 0.4015], ["Rh", "4d", 0, 0.257, 0.7014], ["Ga", "2b", 0, 0.5, 0.2006]], "relaxed_in": "r²SCAN", "starting_structure": "a calculated one from the Open Quantum Materials Database"}, "values": {"mean_charges_e": {"Gd": 1.44, "Y": 1.64, "Rh": -1.46, "Ga": -0.16}, "mean_basin_volumes_Å3": {"Gd": 18.0, "Y": 15.7, "Rh": 24.2, "Ga": 18.5}}, "ground_state": {"method": "r²SCAN", "program": "our DFT code", "energy_above_hull_meV_per_atom": 0, "magnetic_order": "antiferromagnetic", "kind_of_order_is_decided_in_this_method": false}, "notes_on_the_results": {"notes": ["The remaining notes are on the crystal's structure and ground state.", "The magnetic order is undecided, since the lowest states are too close to rank with confidence."]}, "run_times": {"this_property": ["Our DFT code, r²SCAN single point with Bader charges (10 atoms, 432 k-points, spin-polarised): 3.4 min on 16 vCPUs (Intel Xeon)."]}}